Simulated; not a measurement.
{"formula": "Cs2Au2TiTe4", "space_group": "C222", "property": "relaxed structure and formation energy", "method": {"name": "r²SCAN+rVV10", "program": "dft"}, "notes": ["A learned potential took the relaxation's first steps, and DFT finished it. No distortion of lower symmetry was looked for, except any that an order of spins or orbitals brings, so the crystal may be unstable against one.", "The values with spin–orbit coupling rest on a further run, with no atom moved. All the others leave it out.", "The hull is built from a list of measured and predicted phases of these elements, in the same method. Most of those were relaxed by a learned potential and then loosely by DFT, which in a few left the potential's cell as it was.", "In our tests the cohesive energies of 22 transition metals missed by 0.4 eV per atom on average, and a compound carries its elements' errors in proportion.", "A label such as Au1 counts that element's sites, in the structure's order.", "The formation energy is relative to bcc Cs, fcc Au, ω-Ti (lower in r²SCAN+rVV10 than its usual form) and trigonal Te.", "Our list of phases has no other structure of this formula, so none was compared.", "Without spin–orbit coupling, a narrow gap in r²SCAN+rVV10 of a compound of Sb, Te, Hg or Tl can be too wide as well as too narrow."], "structure": {"cell": {"a": 6.373, "b": 15.081, "c": 6.364}, "sites": [["Cs", "4k", 0.25, 0.25, 0.2618], ["Au", "2a", 0, 0, 0], ["Au", "2c", 0.5, 0, 0.5], ["Ti", "2b", 0, 0.5, 0], ["Te", "8l", 0.238, 0.396, 0.7633]], "relaxed_in": "r²SCAN+rVV10", "before_relaxation": {"source": "a calculated one from the Open Quantum Materials Database", "space_group": "C222", "cell": {"a": 6.502, "b": 15.235, "c": 6.485}, "sites": [["Cs", "4k", 0.25, 0.25, 0.2603], ["Au", "2a", 0, 0, 0], ["Au", "2c", 0.5, 0, 0.5], ["Ti", "2b", 0, 0.5, 0], ["Te", "8l", 0.2337, 0.3964, 0.7673]]}}, "values": {"formation_energy_eV_per_atom": -0.829, "energy_above_hull_meV_per_atom": 0, "cohesive_energy_eV_per_atom": 3.51, "band_gap_eV": 0.94, "gap_is_direct": false, "least_direct_gap_eV": 1.41, "density_g_per_cm3": 6.61, "volume_Å3_per_atom": 33.98, "magnetic_order": "none", "formation_energy_with_spin_orbit_eV_per_atom": -0.823, "band_gap_with_spin_orbit_eV": 0.93, "least_direct_gap_with_spin_orbit_eV": 1.39, "dimensions_of_bonding": 3, "is_polar": false, "nearest_neighbours_Å": {"Ti–Te": 2.65, "Au–Te": 2.74, "Cs–Te": 3.81}, "neighbours": {"Cs": "8 Te at 3.81 to 3.94 Å [CsTe₈ cube]", "Au1": "4 Te at 2.74 Å and 2 Ti at 3.19 Å [AuTe₄ tetrahedron, angles 105 to 113°]", "Au2": "4 Te at 2.75 Å and 2 Ti at 3.18 Å [AuTe₄ tetrahedron, angles 105 to 113°]", "Ti": "4 Te at 2.65 Å and 4 Au (2 at 3.18 and 2 at 3.19 Å) [TiTe₄ tetrahedron]", "Te": "1 Ti at 2.65 Å, 2 Au at 2.74 and 2.75 Å and 4 Cs at 3.81 to 3.94 Å"}, "lowest_mixture_of_other_formulas": [{"formula": "CsAuTe", "space_group": "Pmma", "share_of_atoms": 0.667, "formation_energy_eV_per_atom": -0.791, "structure_is_from": "the Materials Project"}, {"formula": "TiTe2", "space_group": "P-3m1", "share_of_atoms": 0.333, "formation_energy_eV_per_atom": -0.83, "structure_is_from": "the Materials Project"}], "energy_above_that_mixture_meV_per_atom": -25}, "notes_on_the_results": {"notes": ["Through its 4 Te, each Au shares edges with 2 Ti, and corners with 4 Au (Au–Te–Au 110°). Through its 4 Te, Ti shares edges with 4 Au. That count leaves out Cs.", "The relaxed crystal is itself among the listed phases, one from OQMD.", "No moments survive from a start with parallel spins.", "The band gap is indirect, from the zone-boundary point k = (0.5, 0.5, 0.5) to the zone-boundary point k = (0, 1, 0). The least direct gap lies at the zone-boundary point k = (0, 1, 0). Here k is in the reciprocal axes of the conventional cell."], "on_the_method": {"known_error": "On compounds with a large volume per atom in our tests, it missed measured formation enthalpies by 0.06 eV per atom and volumes by 1.7% on average. Its competing phases and elements may have used any of our builds. Put on one zero, their energies agreed within 0.13 meV per atom in nine of ten, but about one magnetic run in fifty ended in another state."}}, "run_times": {"relaxation_and_ground_state": ["The learned potential PET-MAD, first guess at the structure, which DFT may not use (9 atoms): 14 s on 4 vCPUs (AMD EPYC).", "r²SCAN+rVV10 single point, 3 runs (9 atoms): from 14 s (36 k-points) to 21 s (36 k-points, spin-polarised) on 4 vCPUs (Intel Xeon), summing to 55 s.", "r²SCAN+rVV10 relaxation (9 atoms, 64 k-points, 5 steps): 10 s on 16 vCPUs (AMD EPYC).", "r²SCAN+rVV10 single point with band energies (9 atoms, 72 k-points, bands at 96 k-points): 10 s on 16 vCPUs (AMD EPYC).", "r²SCAN+rVV10 single point with band energies (9 atoms, 72 k-points, bands at 14 k-points): 28 s on 4 vCPUs (Intel Xeon).", "r²SCAN+rVV10+SOC single point with band energies (9 atoms, 36 k-points, bands at 12 k-points): 13 s on 16 vCPUs (AMD EPYC).", "Together these used 15 vCPU-minutes."]}}